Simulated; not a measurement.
{"material": "amorphous SiO₂ on AlGaAs₂", "family": "amorphous insulators on silicon, germanium and other cubic channels", "design": {"channel": "AlGaAs2", "host": "Si", "guest": null, "share": 0.5, "nitrogen": 0}, "what": "one periodic stack of amorphous SiO₂ and AlGaAs₂(001), with two interfaces", "formula": "Al24Ga24As40O110Si49", "method": "A stack is periodic, with two abrupt interfaces on AlGaAs₂(001), and has no native oxide, interlayer, hydrogen or fixed charge. Both of the channel's faces end in Al and Ga. The insulator has just enough extra anions to take the electrons of the faces' cut bonds. The channel is an unstrained, ordered cell of eight atoms, and not a random alloy. The insulator was melted and quenched between the faces by the learned potential PET-MAD, with every mass set to 25 u, under restraints that keep the channel whole, its back bonds free of anions, the anions apart and the film unpolarised. Then r²SCAN relaxed it for up to about eight steps at one k-point, with the channel's inner planes held, and lined up the two sides by the potentials at their atoms. The insulator's edges are medians over 6 cells of the glass alone, which PET-MAD quenched and r²SCAN relaxed. They are from PBE0 with 1/ε∞ of exact exchange, in one snapshot of PET-MAD's zero-point and 300 K vibrations. The channel's edges are HSE06's at r²SCAN's lattice, with the valence edge raised as spin–orbit coupling raises r²SCAN's. The code is our DFT code, but for the channel's lattice and spin–orbit shift and the glass's ε∞, which are VASP's.", "check_against_measurements": {"summary": "This method failed its check, against internal photoemission from one group on 12 channels and photoemission from seven groups on silicon. Between channels, a change in the insulator's conduction edge over the channel's valence edge was 0.68 eV off (root mean square), where 0.5 was allowed and predicting no change gives 0.70. A change of insulator was 0.69 eV off for electrons, against 0.64, and 0.87 for holes, against 0.92. Without silica, both were about twice as far off as predicting no change. Against internal photoemission, the conduction edges of insulators other than silica lay 0.5 eV too low on silicon, on average, and 0.5 eV too high on germanium. Barriers for holes were 0.7 eV too high on average, and Al₂O₃'s and HfO₂'s on silicon 0.9 to 2.3 eV too high. Nine of the alloy channels weren't compared, SiGe among them. The channel's gap, which the barrier for electrons subtracts, is unchecked, as are the density, the permittivity and the bonds.", "properties": {}}, "caveats": ["The potential feels no long-range field, and it sets where the ions near the interface end up, and so the interface's dipole. Melting eight pairs again in r²SCAN moved their mean barriers by up to 0.7 eV, and the standard errors leave that out.", "A stack has a gap if r²SCAN gives it over 0.3 eV at its one k-point. The others are averaged in, and the mean is unsound if they are the majority.", "By our own rule, a cell is partly crystallised if its cations' strongest Bragg peak is over half a perfect crystal's. Glassy ones have 0.15 to 0.4 of it, and some lie between.", "The hybrid's gaps of these glasses can miss those of real films by about 2 eV either way. Silica's is 9.9 eV against a measured 8.9 (Afanas'ev and Stesmans, 2000)."], "this_stack": {"electron_barrier_ev": 3.224, "hole_barrier_ev": 4.87, "r2scan_gap_at_one_k_point_ev": 1.809}, "mean_of_all_stacks": {"electron_barrier_ev": 2.857, "hole_barrier_ev": 5.237, "percent_with_a_gap": 90.0}, "partly_crystallised": false, "strongest_bragg_peak_of_the_cations": 0.246, "mean_atom_of_the_channel_faces": {"bonds_to_insulator_anions": 1.875, "bonds_to_insulator_cations": 0.062, "bonds_along_the_face": 0.0, "share_with_under_four_bonds": 0.188}, "largest_force_left_ev_angstrom": 0.139, "quench_ps": 13.8, "structure_from_learned_potential": {"lattice_angstrom": [[11.347, 0.0, 0.0], [0.0, 11.347, 0.0], [0.0, 0.0, 34.547]], "sites_fractional": [["Al", 0.9824, 0.0456, 0.419], ["Ga", 0.2006, 0.2108, 0.4012], ["Al", 0.022, 0.5364, 0.4152], ["Ga", 0.2185, 0.7395, 0.4021], ["Al", 0.5147, 0.0269, 0.4125], ["Ga", 0.7518, 0.2469, 0.4076], ["Al", 0.5502, 0.5394, 0.4211], ["Ga", 0.7352, 0.7422, 0.3907], ["As", 0.118, 0.3841, 0.3714], ["As", 0.3738, 0.1266, 0.3704], ["As", 0.097, 0.8874, 0.3707], ["As", 0.3846, 0.6213, 0.3748], ["As", 0.6234, 0.3861, 0.3735], ["As", 0.8763, 0.1324, 0.3652], ["As", 0.6093, 0.8871, 0.3643], ["As", 0.8856, 0.6229, 0.3656], ["Al", 0.0037, 0.2564, 0.3273], ["Ga", 0.2414, 0.9918, 0.3301], ["Al", 0.0027, 0.7568, 0.3265], ["Ga", 0.2579, 0.4996, 0.3312], ["Al", 0.4998, 0.2568, 0.3298], ["Ga", 0.752, 0.003, 0.3267], ["Al", 0.492, 0.7433, 0.328], ["Ga", 0.7494, 0.4967, 0.328], ["As", 0.1246, 0.125, 0.2874], ["As", 0.3754, 0.375, 0.2874], ["As", 0.1246, 0.625, 0.2874], ["As", 0.3754, 0.875, 0.2874], ["As", 0.6246, 0.125, 0.2874], ["As", 0.8754, 0.375, 0.2874], ["As", 0.6246, 0.625, 0.2874], ["As", 0.8754, 0.875, 0.2874], ["Al", 0.0, 0.0, 0.2463], ["Ga", 0.25, 0.25, 0.2463], ["Al", 0.0, 0.5, 0.2463], ["Ga", 0.25, 0.75, 0.2463], ["Al", 0.5, 0.0, 0.2463], ["Ga", 0.75, 0.25, 0.2463], ["Al", 0.5, 0.5, 0.2463], ["Ga", 0.75, 0.75, 0.2463], ["As", 0.1246, 0.375, 0.2053], ["As", 0.3754, 0.125, 0.2053], ["As", 0.1246, 0.875, 0.2053], ["As", 0.3754, 0.625, 0.2053], ["As", 0.6246, 0.375, 0.2053], ["As", 0.8754, 0.125, 0.2053], ["As", 0.6246, 0.875, 0.2053], ["As", 0.8754, 0.625, 0.2053], ["Al", 0.0, 0.25, 0.1642], ["Ga", 0.25, 0.0, 0.1642], ["Al", 0.0, 0.75, 0.1642], ["Ga", 0.25, 0.5, 0.1642], ["Al", 0.5, 0.25, 0.1642], ["Ga", 0.75, 0.0, 0.1642], ["Al", 0.5, 0.75, 0.1642], ["Ga", 0.75, 0.5, 0.1642], ["As", 0.1246, 0.125, 0.1232], ["As", 0.3754, 0.375, 0.1232], ["As", 0.1246, 0.625, 0.1232], ["As", 0.3754, 0.875, 0.1232], ["As", 0.6246, 0.125, 0.1232], ["As", 0.8754, 0.375, 0.1232], ["As", 0.6246, 0.625, 0.1232], ["As", 0.8754, 0.875, 0.1232], ["Al", 0.0057, 0.9943, 0.0822], ["Ga", 0.2593, 0.2416, 0.0815], ["Al", 0.0039, 0.4951, 0.0803], ["Ga", 0.2621, 0.7383, 0.0838], ["Al", 0.5069, 0.9935, 0.0824], ["Ga", 0.753, 0.2507, 0.0807], ["Al", 0.5051, 0.4916, 0.0828], ["Ga", 0.7613, 0.7458, 0.082], ["As", 0.1314, 0.3599, 0.0399], ["As", 0.393, 0.1224, 0.0397], ["As", 0.1404, 0.8702, 0.045], ["As", 0.3995, 0.6293, 0.0447], ["As", 0.6178, 0.3629, 0.038], ["As", 0.8915, 0.1249, 0.0397], ["As", 0.6288, 0.861, 0.0422], ["As", 0.897, 0.6357, 0.0369], ["Al", 0.0124, 0.2399, 0.9925], ["Ga", 0.3031, 0.9545, 0.0077], ["Al", 0.0735, 0.7439, 0.9943], ["Ga", 0.2698, 0.4999, 0.0125], ["Al", 0.522, 0.2059, 0.9876], ["Ga", 0.7233, 0.0252, 0.0132], ["Al", 0.5181, 0.7636, 0.9874], ["Ga", 0.7298, 0.5255, 0.0122], ["Si", 0.4015, 0.4529, 0.8385], ["O", 0.9459, 0.4774, 0.9094], ["O", 0.7884, 0.7211, 0.7593], ["O", 0.835, 0.944, 0.8251], ["Si", 0.4469, 0.3119, 0.7022], ["O", 0.5536, 0.4651, 0.4639], ["O", 0.6882, 0.8812, 0.4562], ["O", 0.9669, 0.815, 0.7228], ["Si", 0.9833, 0.1558, 0.597], ["O", 0.237, 0.6586, 0.5509], ["O", 0.8132, 0.7827, 0.9375], ["O", 0.7405, 0.1371, 0.7924], ["O", 0.6538, 0.6642, 0.4327], ["O", 0.1753, 0.7719, 0.688], ["O", 0.4445, 0.5793, 0.8555], ["Si", 0.0912, 0.8691, 0.7089], ["Si", 0.6129, 0.8258, 0.6931], ["Si", 0.8663, 0.404, 0.9386], ["Si", 0.3146, 0.207, 0.5372], ["Si", 0.8153, 0.4637, 0.6583], ["O", 0.6489, 0.7273, 0.5116], ["Si", 0.1831, 0.644, 0.667], ["Si", 0.5822, 0.4297, 0.7683], ["O", 0.5093, 0.5437, 0.6264], ["O", 0.0617, 0.151, 0.9528], ["O", 0.56, 0.4433, 0.9227], ["Si", 0.8738, 0.3911, 0.478], ["O", 0.9863, 0.6986, 0.8935], ["Si", 0.0849, 0.3526, 0.5403], ["O", 0.8595, 0.497, 0.7027], ["O", 0.1389, 0.2163, 0.7606], ["Si", 0.7257, 0.0226, 0.4585], ["O", 0.4156, 0.1833, 0.5034], ["O", 0.2115, 0.1486, 0.6903], ["O", 0.1034, 0.4797, 0.561], ["Si", 0.2481, 0.9765, 0.7765], ["Si", 0.378, 0.8656, 0.4645], ["O", 0.4466, 0.7394, 0.5529], ["O", 0.2464, 0.0853, 0.5467], ["Si", 0.1529, 0.0604, 0.9356], ["O", 0.7563, 0.8302, 0.6914], ["O", 0.9356, 0.9279, 0.8956], ["O", 0.6893, 0.8526, 0.8768], ["Si", 0.8295, 0.8297, 0.7318], ["O", 0.6204, 0.7295, 0.8124], ["Si", 0.7391, 0.9962, 0.7949], ["O", 0.8009, 0.2978, 0.9176], ["O", 0.3631, 0.6706, 0.9215], ["O", 0.2678, 0.4684, 0.823], ["O", 0.9204, 0.2809, 0.7766], ["O", 0.6426, 0.6886, 0.5866], ["O", 0.615, 0.2583, 0.6037], ["O", 0.4785, 0.0862, 0.6285], ["O", 0.6543, 0.6463, 0.9063], ["O", 0.9245, 0.4852, 0.4478], ["Si", 0.0372, 0.5662, 0.8891], ["Si", 0.3093, 0.7809, 0.5464], ["Si", 0.5573, 0.166, 0.515], ["O", 0.0321, 0.8311, 0.9553], ["O", 0.9846, 0.3577, 0.5066], ["O", 0.0406, 0.0329, 0.5784], ["O", 0.5069, 0.1842, 0.6956], ["O", 0.221, 0.0427, 0.6236], ["Si", 0.8815, 0.0125, 0.8627], ["O", 0.0982, 0.5614, 0.6931], ["Si", 0.6338, 0.5495, 0.9392], ["O", 0.9973, 0.0826, 0.8465], ["O", 0.3885, 0.2441, 0.5765], ["O", 0.6566, 0.0947, 0.4221], ["Si", 0.5962, 0.8382, 0.8411], ["O", 0.1661, 0.5535, 0.9079], ["O", 0.7985, 0.2996, 0.8421], ["O", 0.6997, 0.3556, 0.7764], ["O", 0.3347, 0.2957, 0.7306], ["O", 0.8658, 0.0209, 0.4517], ["Si", 0.3918, 0.6967, 0.8756], ["O", 0.6172, 0.5642, 0.7631], ["O", 0.3854, 0.8329, 0.9907], ["Si", 0.6828, 0.7845, 0.918], ["O", 0.0371, 0.2613, 0.572], ["Si", 0.7445, 0.2362, 0.8801], ["O", 0.2561, 0.017, 0.9604], ["O", 0.1574, 0.6627, 0.7955], ["O", 0.487, 0.4131, 0.8031], ["O", 0.0886, 0.4436, 0.7765], ["O", 0.2879, 0.8549, 0.43], ["O", 0.7828, 0.9493, 0.7532], ["O", 0.3161, 0.4758, 0.9621], ["Si", 0.6165, 0.6358, 0.6293], ["O", 0.5978, 0.6126, 0.9804], ["O", 0.1679, 0.0311, 0.8912], ["O", 0.1432, 0.6397, 0.6214], ["O", 0.7596, 0.3347, 0.6532], ["O", 0.477, 0.7588, 0.4626], ["O", 0.3104, 0.8491, 0.5052], ["O", 0.0479, 0.528, 0.8446], ["Si", 0.5707, 0.6693, 0.5471], ["Si", 0.6175, 0.7617, 0.468], ["Si", 0.2508, 0.1828, 0.7335], ["O", 0.5885, 0.8302, 0.9479], ["Si", 0.504, 0.1739, 0.5927], ["O", 0.456, 0.9828, 0.4562], ["O", 0.4047, 0.3725, 0.662], ["O", 0.2637, 0.7254, 0.8581], ["Si", 0.5028, 0.3209, 0.9067], ["O", 0.6599, 0.0871, 0.4939], ["O", 0.0334, 0.3466, 0.7113], ["O", 0.1785, 0.6426, 0.9777], ["O", 0.934, 0.3582, 0.9756], ["O", 0.2152, 0.3047, 0.5251], ["Si", 0.9962, 0.4655, 0.689], ["O", 0.4058, 0.3575, 0.874], ["O", 0.2085, 0.0541, 0.8145], ["O", 0.6036, 0.2477, 0.883], ["O", 0.3169, 0.5919, 0.6686], ["O", 0.0676, 0.97, 0.6772], ["Si", 0.185, 0.0052, 0.5798], ["O", 0.8405, 0.1727, 0.5998], ["O", 0.5758, 0.7761, 0.7359], ["O", 0.764, 0.4534, 0.5014], ["O", 0.2379, 0.8728, 0.5743], ["O", 0.032, 0.1659, 0.641], ["O", 0.5521, 0.9535, 0.6874], ["Si", 0.3824, 0.4971, 0.6401], ["O", 0.5651, 0.5295, 0.5361], ["Si", 0.1433, 0.5252, 0.8098], ["O", 0.4738, 0.8091, 0.8643], ["O", 0.6939, 0.112, 0.6561], ["O", 0.1048, 0.1268, 0.4307], ["O", 0.5516, 0.0977, 0.5561], ["O", 0.7621, 0.4944, 0.9553], ["Si", 0.1187, 0.0084, 0.8469], ["O", 0.1041, 0.8686, 0.836], ["Si", 0.558, 0.0819, 0.6678], ["O", 0.6023, 0.3011, 0.5167], ["Si", 0.7923, 0.2691, 0.7962], ["Si", 0.1937, 0.5656, 0.5838], ["O", 0.4598, 0.2499, 0.9442], ["O", 0.1456, 0.9306, 0.7473], ["O", 0.3004, 0.4851, 0.6016], ["Si", 0.0432, 0.3217, 0.7574], ["O", 0.5354, 0.3948, 0.7257], ["O", 0.8203, 0.2791, 0.454], ["Si", 0.6213, 0.4377, 0.5045], ["Si", 0.7331, 0.2191, 0.6275], ["Si", 0.1341, 0.0821, 0.6585], ["O", 0.6115, 0.9533, 0.8128], ["O", 0.6408, 0.1155, 0.9817], ["O", 0.9541, 0.4518, 0.6433], ["Si", 0.9429, 0.8073, 0.9201], ["O", 0.299, 0.8531, 0.794], ["O", 0.3233, 0.0711, 0.7521], ["O", 0.7347, 0.5671, 0.6418], ["O", 0.1279, 0.6335, 0.4264], ["Si", 0.6494, 0.6987, 0.7678], ["Si", 0.2588, 0.5885, 0.9413], ["O", 0.7844, 0.0995, 0.8804], ["O", 0.5752, 0.7382, 0.6586], ["Si", 0.2042, 0.7762, 0.8196]]}, "structure_after_r2scan": {"lattice_angstrom": [[11.347, 0.0, 0.0], [0.0, 11.347, 0.0], [0.0, 0.0, 34.547]], "sites_fractional": [["Al", 0.9734, 0.0423, 0.42], ["Ga", 0.1942, 0.2082, 0.4021], ["Al", 0.0087, 0.5289, 0.414], ["Ga", 0.2069, 0.7328, 0.4041], ["Al", 0.5041, 0.0214, 0.4116], ["Ga", 0.7415, 0.2416, 0.4074], ["Al", 0.5399, 0.5359, 0.4202], ["Ga", 0.7293, 0.7411, 0.3927], ["As", 0.114, 0.3805, 0.3715], ["As", 0.3673, 0.1269, 0.3702], ["As", 0.0944, 0.8856, 0.3713], ["As", 0.3778, 0.6223, 0.3756], ["As", 0.6187, 0.3843, 0.3735], ["As", 0.8703, 0.1306, 0.3658], ["As", 0.6057, 0.8838, 0.3647], ["As", 0.8788, 0.6243, 0.3656], ["Al", 0.0004, 0.2529, 0.3275], ["Ga", 0.239, 0.9904, 0.3301], ["Al", 0.0003, 0.7557, 0.3266], ["Ga", 0.2551, 0.4978, 0.3314], ["Al", 0.4972, 0.2545, 0.3297], ["Ga", 0.7493, 0.9999, 0.3268], ["Al", 0.4888, 0.7401, 0.3281], ["Ga", 0.7462, 0.4949, 0.328], ["As", 0.1246, 0.125, 0.2874], ["As", 0.3754, 0.375, 0.2874], ["As", 0.1246, 0.625, 0.2874], ["As", 0.3754, 0.875, 0.2874], ["As", 0.6246, 0.125, 0.2874], ["As", 0.8754, 0.375, 0.2874], ["As", 0.6246, 0.625, 0.2874], ["As", 0.8754, 0.875, 0.2874], ["Al", 0.0, 0.0, 0.2463], ["Ga", 0.25, 0.25, 0.2463], ["Al", 0.0, 0.5, 0.2463], ["Ga", 0.25, 0.75, 0.2463], ["Al", 0.5, 0.0, 0.2463], ["Ga", 0.75, 0.25, 0.2463], ["Al", 0.5, 0.5, 0.2463], ["Ga", 0.75, 0.75, 0.2463], ["As", 0.1246, 0.375, 0.2053], ["As", 0.3754, 0.125, 0.2053], ["As", 0.1246, 0.875, 0.2053], ["As", 0.3754, 0.625, 0.2053], ["As", 0.6246, 0.375, 0.2053], ["As", 0.8754, 0.125, 0.2053], ["As", 0.6246, 0.875, 0.2053], ["As", 0.8754, 0.625, 0.2053], ["Al", 0.0, 0.25, 0.1642], ["Ga", 0.25, 0.0, 0.1642], ["Al", 0.0, 0.75, 0.1642], ["Ga", 0.25, 0.5, 0.1642], ["Al", 0.5, 0.25, 0.1642], ["Ga", 0.75, 0.0, 0.1642], ["Al", 0.5, 0.75, 0.1642], ["Ga", 0.75, 0.5, 0.1642], ["As", 0.1246, 0.125, 0.1232], ["As", 0.3754, 0.375, 0.1232], ["As", 0.1246, 0.625, 0.1232], ["As", 0.3754, 0.875, 0.1232], ["As", 0.6246, 0.125, 0.1232], ["As", 0.8754, 0.375, 0.1232], ["As", 0.6246, 0.625, 0.1232], ["As", 0.8754, 0.875, 0.1232], ["Al", 0.0021, 0.9976, 0.0821], ["Ga", 0.2555, 0.2446, 0.0819], ["Al", 0.0007, 0.4971, 0.0803], ["Ga", 0.2571, 0.7428, 0.0838], ["Al", 0.5035, 0.9968, 0.0823], ["Ga", 0.7506, 0.2522, 0.0807], ["Al", 0.5019, 0.494, 0.0827], ["Ga", 0.7587, 0.7481, 0.0821], ["As", 0.1266, 0.3623, 0.0401], ["As", 0.3863, 0.1247, 0.0398], ["As", 0.1322, 0.8712, 0.0446], ["As", 0.3943, 0.6325, 0.0444], ["As", 0.6124, 0.3632, 0.0378], ["As", 0.8875, 0.1274, 0.0394], ["As", 0.6253, 0.8634, 0.0422], ["As", 0.8909, 0.636, 0.0365], ["Al", 0.0047, 0.2472, 0.9933], ["Ga", 0.2928, 0.9583, 0.0078], ["Al", 0.0599, 0.7434, 0.995], ["Ga", 0.2627, 0.5029, 0.013], ["Al", 0.5149, 0.2078, 0.9883], ["Ga", 0.7194, 0.0279, 0.0128], ["Al", 0.5081, 0.7665, 0.9894], ["Ga", 0.7209, 0.5286, 0.0126], ["Si", 0.3843, 0.4528, 0.8397], ["O", 0.9306, 0.4752, 0.9092], ["O", 0.7612, 0.7223, 0.7568], ["O", 0.8133, 0.949, 0.8248], ["Si", 0.4275, 0.3146, 0.7042], ["O", 0.5393, 0.462, 0.4633], ["O", 0.6739, 0.877, 0.4569], ["O", 0.9376, 0.8284, 0.7231], ["Si", 0.9684, 0.1559, 0.598], ["O", 0.2186, 0.6584, 0.5519], ["O", 0.7965, 0.7805, 0.9375], ["O", 0.7192, 0.1443, 0.7924], ["O", 0.6416, 0.6613, 0.4332], ["O", 0.1397, 0.7793, 0.6854], ["O", 0.428, 0.5806, 0.8554], ["Si", 0.0638, 0.8773, 0.7091], ["Si", 0.5844, 0.8282, 0.6924], ["Si", 0.8528, 0.4037, 0.9394], ["Si", 0.2987, 0.2042, 0.5379], ["Si", 0.7883, 0.4591, 0.6614], ["O", 0.6296, 0.7235, 0.5124], ["Si", 0.1525, 0.6494, 0.6662], ["Si", 0.5643, 0.4315, 0.7703], ["O", 0.4799, 0.5475, 0.6264], ["O", 0.0568, 0.1634, 0.9529], ["O", 0.5455, 0.4447, 0.9242], ["Si", 0.8578, 0.3878, 0.4766], ["O", 0.9704, 0.697, 0.8937], ["Si", 0.0663, 0.3497, 0.5392], ["O", 0.8355, 0.4917, 0.7054], ["O", 0.1199, 0.2176, 0.7614], ["Si", 0.7129, 0.0183, 0.4583], ["O", 0.3976, 0.1767, 0.5038], ["O", 0.1989, 0.1581, 0.6912], ["O", 0.0834, 0.4764, 0.5607], ["Si", 0.2273, 0.9762, 0.7768], ["Si", 0.3626, 0.8624, 0.4664], ["O", 0.4309, 0.7281, 0.5567], ["O", 0.2328, 0.0836, 0.5504], ["Si", 0.1459, 0.0717, 0.9354], ["O", 0.7274, 0.8382, 0.6909], ["O", 0.9174, 0.9252, 0.8956], ["O", 0.6713, 0.8529, 0.8771], ["Si", 0.7995, 0.8364, 0.7314], ["O", 0.6005, 0.7401, 0.8114], ["Si", 0.7141, 0.0034, 0.7961], ["O", 0.7875, 0.2951, 0.9195], ["O", 0.3472, 0.6711, 0.9218], ["O", 0.2508, 0.4683, 0.8239], ["O", 0.903, 0.2839, 0.7772], ["O", 0.6296, 0.6774, 0.5874], ["O", 0.6012, 0.2546, 0.6043], ["O", 0.4579, 0.0868, 0.6275], ["O", 0.6364, 0.6464, 0.9066], ["O", 0.9039, 0.479, 0.4446], ["Si", 0.0219, 0.5651, 0.8896], ["Si", 0.297, 0.7785, 0.5491], ["Si", 0.5407, 0.161, 0.5142], ["O", 0.0148, 0.8273, 0.9559], ["O", 0.9722, 0.3598, 0.5042], ["O", 0.0277, 0.0307, 0.582], ["O", 0.4812, 0.1861, 0.6948], ["O", 0.2075, 0.0382, 0.6272], ["Si", 0.8625, 0.0113, 0.8634], ["O", 0.0695, 0.5673, 0.6932], ["Si", 0.6207, 0.5506, 0.9401], ["O", 0.978, 0.0822, 0.8475], ["O", 0.3757, 0.2467, 0.576], ["O", 0.6452, 0.0899, 0.4218], ["Si", 0.5759, 0.8439, 0.842], ["O", 0.1501, 0.5525, 0.909], ["O", 0.7876, 0.2975, 0.844], ["O", 0.6871, 0.3693, 0.7804], ["O", 0.3191, 0.2982, 0.7342], ["O", 0.8534, 0.0163, 0.4518], ["Si", 0.3746, 0.6972, 0.876], ["O", 0.5847, 0.5688, 0.7646], ["O", 0.3749, 0.8349, 0.9921], ["Si", 0.666, 0.7842, 0.9182], ["O", 0.0092, 0.2578, 0.5691], ["Si", 0.7302, 0.2358, 0.8818], ["O", 0.2436, 0.0176, 0.9603], ["O", 0.1404, 0.6638, 0.7962], ["O", 0.469, 0.4093, 0.8047], ["O", 0.0728, 0.4454, 0.7767], ["O", 0.2564, 0.8414, 0.4384], ["O", 0.7484, 0.9516, 0.7542], ["O", 0.3046, 0.4765, 0.9622], ["Si", 0.5916, 0.6334, 0.6301], ["O", 0.5891, 0.614, 0.9816], ["O", 0.1542, 0.0392, 0.891], ["O", 0.114, 0.6392, 0.6206], ["O", 0.7383, 0.3278, 0.6564], ["O", 0.4616, 0.756, 0.4625], ["O", 0.3113, 0.8552, 0.5102], ["O", 0.0326, 0.5271, 0.8452], ["Si", 0.5554, 0.6613, 0.5478], ["Si", 0.6019, 0.7579, 0.4683], ["Si", 0.2341, 0.1858, 0.7352], ["O", 0.5736, 0.8304, 0.9485], ["Si", 0.4891, 0.1735, 0.592], ["O", 0.4375, 0.9781, 0.4541], ["O", 0.3809, 0.382, 0.6658], ["O", 0.2461, 0.7249, 0.8587], ["Si", 0.4883, 0.3229, 0.9079], ["O", 0.6427, 0.0807, 0.4935], ["O", 0.0157, 0.3493, 0.7118], ["O", 0.1672, 0.643, 0.9789], ["O", 0.9221, 0.363, 0.9767], ["O", 0.1974, 0.2999, 0.5259], ["Si", 0.9717, 0.4669, 0.69], ["O", 0.3892, 0.3595, 0.8757], ["O", 0.1873, 0.0551, 0.8143], ["O", 0.5896, 0.2519, 0.8837], ["O", 0.2875, 0.5999, 0.6688], ["O", 0.0441, 0.987, 0.6804], ["Si", 0.1722, 0.0021, 0.5832], ["O", 0.8258, 0.1661, 0.6039], ["O", 0.5478, 0.7766, 0.7348], ["O", 0.7491, 0.4488, 0.5009], ["O", 0.225, 0.8696, 0.5775], ["O", 0.0265, 0.1786, 0.6403], ["O", 0.5201, 0.9543, 0.6874], ["Si", 0.3547, 0.502, 0.6418], ["O", 0.5504, 0.5223, 0.5361], ["Si", 0.1272, 0.5262, 0.8104], ["O", 0.4548, 0.811, 0.8651], ["O", 0.6704, 0.107, 0.6578], ["O", 0.0965, 0.1237, 0.431], ["O", 0.5366, 0.0957, 0.556], ["O", 0.7497, 0.4959, 0.9552], ["Si", 0.1006, 0.0103, 0.8477], ["O", 0.0872, 0.8695, 0.8375], ["Si", 0.5321, 0.082, 0.6677], ["O", 0.5856, 0.296, 0.5155], ["Si", 0.7761, 0.2741, 0.7979], ["Si", 0.17, 0.5648, 0.5839], ["O", 0.4481, 0.25, 0.9453], ["O", 0.1256, 0.9267, 0.7481], ["O", 0.2722, 0.4832, 0.6039], ["Si", 0.0256, 0.324, 0.7579], ["O", 0.5237, 0.3884, 0.7278], ["O", 0.8052, 0.2719, 0.4547], ["Si", 0.6063, 0.4327, 0.5036], ["Si", 0.7153, 0.2132, 0.6298], ["Si", 0.1202, 0.0903, 0.66], ["O", 0.5879, 0.9639, 0.8158], ["O", 0.6348, 0.1192, 0.9822], ["O", 0.9256, 0.4531, 0.6448], ["Si", 0.9264, 0.8052, 0.9205], ["O", 0.2807, 0.8549, 0.7951], ["O", 0.3031, 0.0706, 0.7526], ["O", 0.702, 0.5606, 0.647], ["O", 0.1182, 0.6212, 0.4264], ["Si", 0.6228, 0.7024, 0.7671], ["Si", 0.2443, 0.5885, 0.9419], ["O", 0.7658, 0.0979, 0.8819], ["O", 0.5499, 0.7408, 0.6575], ["Si", 0.1865, 0.7773, 0.8206]]}, "definitions": "The barrier for holes is the channel's valence edge less the insulator's, and that for electrons is the insulator's conduction edge less the channel's. By our own rule, the glass's valence edge passes over one filled level for every 20 anions, which in oxides usually puts it 0.2 to 0.7 eV under the highest, and with nitrogen can put it further. Its conduction edge passes over up to as many empty levels that are spread over fewer than ten atoms.", "run_times": ["r²SCAN and HSE06 on the channel's crystal in our DFT code (8 atoms): 41 s on 16 vCPUs (AMD EPYC).", "melt, quench and vibrations of the glass with PET-MAD, 6 runs (117 atoms): 2,438 to 2,602 s each on 4 vCPUs (AMD EPYC).", "r²SCAN relaxation of the glass in our DFT code, 6 runs (117 atoms): 114 to 294 s each on 16 vCPUs (AMD EPYC, Intel Xeon).", "levels of the glass in our DFT code, once with HSE06 and twice with dielectric-dependent PBE0, 6 runs (117 atoms): 205 to 374 s each on 16 vCPUs (AMD EPYC, Intel Xeon).", "melt and quench of the insulator on the channel with PET-MAD, 10 runs (247 atoms): 1,276 to 3,671 s each on 16 vCPUs (AMD EPYC).", "r²SCAN relaxation of the stack in our DFT code, 10 runs (247 atoms): 168 to 599 s each on 16 vCPUs (AMD EPYC, Intel Xeon)."]}